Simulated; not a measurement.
{"subject": "Diffusion of one Ru adatom on 4H-SiC(0001), with one H on each top Si atom", "series": ["Adatoms on 4H-SiC(0001), with one H on each top Si atom, in which the adatom changes"], "substrate": "The cell has C₄₈H₂₄Si₄₈ and one adatom, in 10.65 × 10.65 Å at 120°, and is 26.3 Å high. The slab was cut from the bulk crystal, with 4 bilayers and an H-capped back. The lowest bilayer and its H are held. Its lattice constants are r²SCAN+rVV10's. It ends on a hexagonally stacked bilayer, which is one of this polytype's two sorts of terrace. The clean slab was relaxed in each semilocal method, also from one random shake, which found nothing lower by over 0.02 eV.", "method": {"r²SCAN+rVV10": "Plane-wave PAW in the DFT code, with a cutoff of 510 eV (the middle of a smooth one), 2 × 2 k-points centred on Γ, Gaussian smearing of 0.01 eV extrapolated to zero, and a dipole correction. Spin is collinear, with a free moment. Each site and saddle is converged to 0.03 eV/Å on DFT's own forces, and each saddle's DFT curvature along its path is negative or nearly zero, unless a doubt says otherwise. Forces had an SCF tolerance of 1e-6 eV an atom, which is looser than the default. Each energy had the default, and the program's search for lower electronic states.", "rev-vdW-DF2": "Converged in the same way in the same cell, with a cutoff of 510 eV. r²SCAN+rVV10's points didn't give its barriers, so it had a search of its own, from those paths.", "PBEsol": "Converged in the same way in the same cell, with a cutoff of 510 eV. r²SCAN+rVV10's points didn't give its barriers, so it had a search of its own, from those paths.", "HSE06+D3(BJ)": "Single points on r²SCAN+rVV10's structures, at 510 eV, with the search for lower electronic states. D3 has its published weights, under which its coefficients can jump along a path, so the barriers are HSE06's without it. Only each route's highest saddle was repeated.", "search": "The learned potential PET-MAD-S v1.6.0, corrected to this case's 140 r²SCAN+rVV10 points, proposed the structures. From 6 unlike places it found 2 sites and traced 4 paths between sites. Exchange with the surface's atoms isn't covered. Every energy here is DFT's, but which sites a saddle joins, and the stability of each point in other directions, rest on that corrected potential. Two uncorrected potentials also relaxed starts on and between the surface's caps, and gave no new low site. Routes that stop at a minimum beneath the surface weren't sought.", "left_out": "The energies have no zero-point or thermal part, and no spin–orbit coupling. The cell is neutral, and the surface has no defects but those named."}, "known_errors": ["Against 87 measured barriers on flat faces, mostly of metals, r²SCAN+rVV10's median error is 26% (0.08 eV), more often too high than too low, which misses our mark of 20%. Between cases that share an adatom or a substrate and differ by over 0.1 eV, it has the right order in 169 of 186 pairs, with a mean error of 47% of the mean difference. The measurements have errors too, and those of different laboratories sometimes differ severalfold. Only 9 of them aren't on metals (Ge(001), Si(001), TiO2(110), graphene), and there the median error is 31% (0.09 eV), or 26% in PBEsol.", "Against 26 measured adsorption energies of metal atoms, nearly all on metals, r²SCAN+rVV10's median error is 26% (0.53 eV; always guessing the measured median gives 15%), and it binds too strongly in 21. That misses our mark of 10%.", "A harder search from other starts, begun on another potential, was made for 19 random cases of this sort (4 slower ones, on the less symmetric faces above all, had not ended, and may do worse). It changed 1 of 18 barriers by over 0.03 eV (+0.12 eV), and 3 more had a value in only one of the searches. Rearranged structures are only met by chance, and it met one over 0.1 eV below the usual search's lowest in 4 of those cases. In one its lowest site was 0.1 eV (3%) lower.", "Thicker or wider slabs of this sort weren't tried with an adatom."], "meanings": "An adsorption energy is from the clean slab and the free atom, and is negative where the atom binds. A barrier for hopping is the highest saddle on the lowest route that was found from the adatom's lowest site to a copy of it, less that site's energy. A structure counts as rearranged, and not as a site, if an atom of the slab has left its place, or if the adatom lies over 2 Å below where it would touch the slab from above (by covalent radii). Hydrogen isn't counted in that height, and at a site the hydrogens may have turned, and one may have left its atom, by up to 4.2 Å.", "doubts": ["Some of these results are doubtful; see the notes after them."], "energies_eV": {"adsorption energy": {"r²SCAN+rVV10": -3.074, "PBEsol": -4.18, "HSE06+D3(BJ)": -2.938}, "adsorption energy in a structure with a surface bond to H opened": {"r²SCAN+rVV10": -2.881, "rev-vdW-DF2": -3.149, "PBEsol": -4.033}, "adsorption energy in the rearranged structure": {"r²SCAN+rVV10": -3.643}}, "not_found": ["r²SCAN+rVV10 has no barrier for hopping in the easiest direction, as it didn't converge on a saddle at the top of the path.", "rev-vdW-DF2 has no barrier for hopping in the easiest direction, as it didn't converge on a saddle at the top of the path.", "PBEsol has no barrier for hopping in the easiest direction, as the paths that were tried lead down into a rearranged structure.", "The adsorption energy isn't given in rev-vdW-DF2. Near r²SCAN+rVV10's site it converged to -4.16 eV, in a structure that its search didn't count as a site, and the lowest one that it did count has -3.28 eV."], "agreement_between_methods": ["The adsorption energy spans 1.242 eV among these 3 methods, or 37% of their mean size.", "The adsorption energy in a structure with a surface bond to H opened spans 1.152 eV among these 3 methods, or 34% of their mean size.", "They agree on the sign of each energy that more than one of them gives."], "sites_and_saddles_in_r²SCAN+rVV10": {"lowest site": {"nearest_neighbours_A": "1 H at 1.76, 1 H at 1.77, 1 H at 1.90, 2 Si at 2.32, 1 C at 2.37, 1 Si at 2.63", "height_over_the_clean_slab's_outermost_atom_A": 0.14, "most_displaced_atom_of_the_slab": "H, by 0.42 Å", "adatom's_Bader_charge_e": -0.14, "adatom's_Hirshfeld_moment_muB": 1.6, "cell's_moment_muB": 2.0, "highest_filled_and_lowest_empty_level_at_the_sampled_k_points_from_the_vacuum_eV": {"r²SCAN+rVV10": [-5.16, -3.45], "HSE06+D3(BJ)": [-5.46, -3.11]}, "atoms_around_the_adatom_A": "Ru 0.00 0.00 0.00; H 0.28 1.74 0.05; H 0.30 -1.74 0.05; H -1.90 0.00 -0.08; Si 0.58 1.53 -1.64; Si 0.58 -1.53 -1.64; C -0.32 0.00 -2.35; Si -2.04 0.00 -1.66; H 3.25 0.00 -0.12; C 2.36 1.54 -2.23; C 2.36 -1.55 -2.23; Si 3.24 0.00 -1.61; H -2.08 3.10 -0.13; H -2.07 -3.10 -0.13; C -0.29 3.07 -2.24; C -0.29 -3.08 -2.24; C -2.96 1.53 -2.23; C -2.96 -1.54 -2.23; Si -2.07 3.07 -1.62; Si -2.07 -3.08 -1.62; Si -0.29 0.00 -4.19"}, "other site 1": {"energy_over_the_lowest_site_eV": 0.369, "nearest_neighbours_A": "1 H at 1.59, 1 H at 1.73, 1 H at 1.77, 1 Si at 2.28, 1 Si at 2.30, 1 Si at 2.47", "height_over_the_clean_slab's_outermost_atom_A": 0.08, "most_displaced_atom_of_the_slab": "H, by 1.89 Å, with its neighbours 1 Ru at 1.59 Å", "adatom's_Bader_charge_e": -0.27, "adatom's_Hirshfeld_moment_muB": 0.0, "highest_filled_and_lowest_empty_level_at_the_sampled_k_points_from_the_vacuum_eV": {"r²SCAN+rVV10": [-5.98, -3.85]}, "atoms_around_the_adatom_A": "Ru 0.00 0.00 0.00; H 0.94 -0.02 1.28; H 0.03 -1.73 0.08; H -0.07 1.77 0.04; Si -0.32 -1.56 -1.63; Si -0.32 1.60 -1.63; Si 1.97 0.02 -1.49; C -1.29 0.02 -2.14; H -3.06 0.02 -0.05; C 1.39 -1.58 -2.31; C 1.39 1.62 -2.30; Si -3.08 0.02 -1.55; H 2.25 -3.01 -0.11; H 2.24 3.05 -0.11; C -1.29 -3.05 -2.15; C -1.30 3.10 -2.16; Si 2.27 -3.06 -1.60; Si 2.27 3.10 -1.60"}, "rearranged structure": {"energy_over_the_lowest_site_eV": -0.569, "nearest_neighbours_A": "1 H at 1.58, 1 H at 1.61, 1 H at 1.87, 1 Si at 2.30, 1 Si at 2.31, 1 C at 2.31, 1 Si at 2.48", "height_over_the_clean_slab's_outermost_atom_A": 0.08, "most_displaced_atom_of_the_slab": "H, by 2.36 Å, with its neighbours 1 Ru at 1.61 Å", "adatom's_Bader_charge_e": -0.41, "adatom's_Hirshfeld_moment_muB": 0.0, "highest_filled_and_lowest_empty_level_at_the_sampled_k_points_from_the_vacuum_eV": {"r²SCAN+rVV10": [-6.23, -3.99]}, "atoms_around_the_adatom_A": "Ru 0.00 0.00 0.00; H -0.77 1.33 0.39; H -0.09 0.15 1.60; H 0.93 -1.62 -0.02; Si -1.67 -0.07 -1.58; Si 0.90 1.42 -1.58; C 0.07 -0.11 -2.31; Si 0.94 -1.62 -1.63; H -1.79 3.10 -0.07; H -1.71 -3.17 -0.06; H 3.60 -0.11 -0.06; C -2.61 1.45 -2.16; C 0.05 2.99 -2.16; C -2.61 -1.61 -2.15; C 2.70 1.46 -2.15; Si -1.73 3.00 -1.55; C 2.72 -1.63 -2.18; C 0.05 -3.17 -2.19; Si -1.72 -3.15 -1.55; Si 3.59 -0.09 -1.55; Si 0.05 -0.09 -4.13"}, "structure with a surface bond to H opened": {"found": "Apart from the search, by a relaxation that began with the atom inside such a bond. Here one Si–H bond has gone from 1.49 to 3.46 Å, with that H 1.62 Å from the adatom. Any other method relaxed this structure.", "nearest_neighbours_A": "1 H at 1.62, 2 H at 1.83, 1 Si at 2.30, 1 C at 2.36, 2 Si at 2.52", "height_over_the_clean_slab's_outermost_atom_A": 0.17, "most_displaced_atom_of_the_slab": "H, by 2.15 Å, with its neighbours 1 Ru at 1.62 Å", "adatom's_Hirshfeld_moment_muB": 1.46, "atoms_around_the_adatom_A": "Ru 0.00 0.00 0.00; H 0.18 0.31 1.58; H 0.77 -1.66 -0.09; H -1.83 -0.16 -0.09; Si 0.80 1.39 -1.65; C -0.10 -0.16 -2.35; Si 0.80 -1.68 -1.70; Si -1.85 -0.15 -1.70; H 3.48 -0.14 -0.15; H -1.86 2.94 -0.15; C 2.58 1.40 -2.27; C -0.08 2.94 -2.27; H -1.86 -3.22 -0.16; C 2.58 -1.68 -2.27; C -2.75 1.39 -2.27; Si 3.46 -0.14 -1.64; Si -1.85 2.93 -1.64; C -0.08 -3.22 -2.27; C -2.75 -1.68 -2.27; Si -1.86 -3.22 -1.65"}}, "in_the_other_searches": {"rev-vdW-DF2": {"lowest site": {"nearest_neighbours_A": "1 H at 1.63, 1 H at 1.81, 1 H at 1.88, 1 Si at 2.30, 1 C at 2.40, 1 Si at 2.52, 1 Si at 2.53", "size_of_the_adatom's_moment_muB": 1.49}}, "PBEsol": {"lowest site": {"nearest_neighbours_A": "1 H at 1.64, 1 H at 1.76, 1 H at 1.83, 1 Si at 2.29, 1 C at 2.34, 1 Si at 2.45, 1 Si at 2.46", "size_of_the_adatom's_moment_muB": 1.44}}}, "clean_surface": {"band_edges_on_a_Γ_centred_3x3_mesh_from_the_vacuum_eV": {"r²SCAN+rVV10": [-6.13, -3.29], "HSE06+D3(BJ)": [-6.49, -3.07]}, "the_same_at_the_k_points_of_the_adatom's_runs,_which_can_miss_the_edges": {"r²SCAN+rVV10": [-6.13, -3.29], "HSE06+D3(BJ)": [-6.49, -3.07]}}, "free_atom": {"moment_muB": {"r²SCAN+rVV10": 4.0, "rev-vdW-DF2": 4.0, "PBEsol": 4.0, "HSE06+D3(BJ)": 4.0}}, "notes_on_the_results": {"doubts": ["The search's lowest site opens no bond of the surface's caps. A separate start, with the atom inside one of the surface's bonds to H, ended with one Si–H bond open, 0.19 eV higher in r²SCAN+rVV10. That is only a local minimum, and the search itself converged a lower one with such a bond open, 0.57 eV under its lowest site.", "rev-vdW-DF2 converged on a lower minimum than the one given, which the search's last paths don't include, so it may have missed a lower site.", "The search met a structure in which the atom has gone beneath the surface, or displaced or reacted with its atoms, and which is 0.57 eV lower in r²SCAN+rVV10, 0.88 eV lower in rev-vdW-DF2 and 0.91 eV lower in PBEsol. So any barriers are those of a metastable adatom, and the barrier to that structure, which wasn't calculated, may be lower.", "In r²SCAN+rVV10 and rev-vdW-DF2 a path between sites that is lower than the hop leads down into a rearranged structure, on the corrected potential. It wasn't counted as a hop, so the atom may well sink or react before it hops, and no rates are given."]}, "run_times": ["r²SCAN+rVV10 relaxation of a clean slab (120 atoms): 69 s on 16 vCPUs (AMD EPYC).", "search for sites and paths on the learned potential PET-MAD-S v1.6.0 (121 atoms): 3,300 s on 16 vCPUs (AMD EPYC).", "r²SCAN+rVV10 single points that steer the search in the DFT code, 13 runs (121 atoms): 64 to 347 s each on 16 vCPUs (AMD EPYC, Intel Xeon).", "search for sites and paths on the learned potential PET-MAD-S v1.6.0, corrected to the DFT points so far, 28 runs (121 atoms): 206 to 12,581 s each on 16 vCPUs (AMD EPYC, Intel Xeon).", "r²SCAN+rVV10 points that settle a minimum, and its search for lower states, in the DFT code, 4 runs (121 atoms): 193 to 811 s each on 16 vCPUs (AMD EPYC, Intel Xeon).", "r²SCAN+rVV10 points that settle a saddle, and its search for lower states, in the DFT code, 15 runs (121 atoms): 157 to 5,375 s each on 16 vCPUs (AMD EPYC, Intel Xeon).", "search for sites between the caps, on the learned potential PET-MAD-S v1.6.0 (121 atoms): 81 s on 16 vCPUs (Intel Xeon).", "search for sites between the caps, on the learned potential PET-OMat-S v1.0.0 (121 atoms): 73 s on 16 vCPUs (Intel Xeon).", "r²SCAN+rVV10 single point of a clean slab, with the search for lower states, in the DFT code (120 atoms): 82 s on 16 vCPUs (AMD EPYC).", "r²SCAN+rVV10 states of a free atom in the DFT code (1 atoms): 43 s on 8 vCPUs (AMD EPYC).", "r²SCAN+rVV10 single point of a clean slab, for its band edges, in the DFT code (120 atoms): 12 s on one H200.", "r²SCAN+rVV10 points that settle a minimum, and its search for lower states, in the DFT code, 2 runs (121 atoms): 70 to 92 s each on one H100.", "rev-vdW-DF2 relaxation of a clean slab, 2 runs (120 atoms): 32 to 186 s each on 16 vCPUs (Intel Xeon, Intel Xeon 6975P-C).", "rev-vdW-DF2 points that settle a minimum, and its search for lower states, in the DFT code (121 atoms): 55 s on one H100.", "PBEsol relaxation of a clean slab, 2 runs (120 atoms): 14 to 62 s each on 16 vCPUs (AMD EPYC, Intel Xeon 6975P-C).", "PBEsol points that settle a minimum, and its search for lower states, in the DFT code (121 atoms): 62 s on one H100.", "rev-vdW-DF2 single point of a clean slab, with the search for lower states, in the DFT code (120 atoms): 129 s on 16 vCPUs (Intel Xeon).", "rev-vdW-DF2 states of a free atom in the DFT code (1 atoms): 30 s on 8 vCPUs (AMD EPYC).", "rev-vdW-DF2 points that settle a minimum, and its search for lower states, in the DFT code, 7 runs (121 atoms): 254 to 632 s each on 16 vCPUs (AMD EPYC, Intel Xeon, Intel Xeon 6975P-C).", "rev-vdW-DF2 single points that steer the search in the DFT code, 15 runs (121 atoms): 41 to 293 s each on 16 vCPUs (AMD EPYC, AMD EPYC 9755, Intel Xeon, Intel Xeon 6975P-C).", "rev-vdW-DF2 points that settle a saddle, and its search for lower states, in the DFT code, 15 runs (121 atoms): 344 to 4,551 s each on 16 vCPUs (AMD EPYC, AMD EPYC 9755, Intel Xeon, Intel Xeon 6975P-C, Intel Xeon Platinum 8488C).", "PBEsol single point of a clean slab, with the search for lower states, in the DFT code (120 atoms): 102 s on 16 vCPUs (Intel Xeon).", "PBEsol states of a free atom in the DFT code (1 atoms): 14 s on 8 vCPUs (AMD EPYC).", "PBEsol points that settle a minimum, and its search for lower states, in the DFT code, 4 runs (121 atoms): 154 to 987 s each on 16 vCPUs (AMD EPYC, Intel Xeon).", "PBEsol single points that steer the search in the DFT code, 6 runs (121 atoms): 68 to 145 s each on 16 vCPUs (AMD EPYC, Intel Xeon).", "PBEsol points that settle a saddle, and its search for lower states, in the DFT code (121 atoms): 421 s on 16 vCPUs (Intel Xeon).", "HSE06+D3(BJ) single point of a clean slab, with the search for lower states, in the DFT code (120 atoms): 382 s on 32 vCPUs (AMD EPYC).", "HSE06+D3(BJ) states of a free atom in the DFT code (1 atoms): 48 s on 8 vCPUs (AMD EPYC).", "HSE06+D3(BJ) single point of a clean slab, for its band edges, in the DFT code (120 atoms): 96 s on 32 vCPUs (AMD EPYC 9755).", "HSE06+D3(BJ) single points, with the search for lower states, in the DFT code (121 atoms): 905 s on 32 vCPUs (AMD EPYC 9755)."]}